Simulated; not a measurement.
{"formula": "TlInF6", "space_group": "P-31c", "property": "refractive index and optical absorption", "method": {"name": "r²SCAN by independent particles, moved to HSE06's gap, without excitons, local fields, phonons or spin–orbit coupling", "program": "dft", "known_error": "In our tests on 54 crystals with direct gaps over 1.2 eV, it missed the refractive index measured below the gap by 3% on average, while Abbe numbers were about a quarter too high, and absorption near the edge was often only half the measured."}, "notes": ["If p, d or f levels of Tl form a band edge, spin–orbit coupling mixes them, which can brighten a weak or forbidden transition, though not one that parity forbids, and can shrink the spread between polarisations.", "The onsets rest on HSE06's gap, which is too narrow in such halides, and leave out excitons, which lower a real edge and so take back part of that error. In our tests on five, that gap lay from 1.5 eV under the measured edge of absorption to 0.3 above it.", "The remaining notes are on the crystal's structure and ground state.", "The gap of a halide in r²SCAN is typically 25 to 35% too narrow, by our tests."], "values": {"refractive_index_at_long_wavelengths": 1.56, "electronic_permittivity": 2.43, "refractive_index_at_589_nm": 1.58, "refractive_index_at_589_nm_by_polarisation": {"across c": 1.57, "along c": 1.59}, "birefringence_at_long_wavelengths": 0.014, "birefringence_at_589_nm": 0.015, "abbe_number": 43, "onset_of_direct_absorption_at_1_per_μm_eV": 5.14, "onset_above_band_gap_eV": 0.47, "onset_of_direct_absorption_at_10_per_μm_eV": 5.8, "direct_absorption_at_589_nm_per_μm": 0, "efficiency_of_an_ideal_solar_cell_0.5_μm_thick_by_direct_absorption_percent": 0.0}, "structure": {"cell": {"a": 5.223, "c": 10.137}, "sites": [["Tl", "2b", 0, 0, 0], ["In", "2c", "1/3", "2/3", 0.25], ["F", "12i", 0.0184, 0.3414, 0.1281]], "relaxed_in": "r²SCAN", "starting_structure": "a calculated one from the Alexandria database"}, "ground_state": {"method": "r²SCAN", "program": "dft", "energy_above_hull_meV_per_atom": 24, "magnetic_order": "none"}, "notes_on_the_results": {"notes": ["Every transition is moved up by 1.22 eV, which makes the least direct gap 4.66 eV, as in HSE06. That is also its band gap.", "The transition across r²SCAN's least direct gap, at Γ, is forbidden or nearly so: its Kane energy 2|p|²/m is under 0.01 eV. The first transition at that point whose mean Kane energy is 1 eV or more lies 0.47 eV higher.", "Direct absorption that is under 1 per μm, but can still matter in a thick piece, begins at the least direct gap of 4.66 eV.", "Some polarisation reaches 1 per μm at 5.12 eV, and at 5.23 eV all of them do, a spread of 0.10 eV. By axis, it is first reached at 5.12 eV across c and 5.23 eV along c.", "Up to 12 eV, the mean ε₂, smoothed by 0.1 eV, has peaks of 1.9 at 7.0 eV and 1.7 at 9.2 eV."]}, "run_times": {"this_property": ["HSE06 single point with band energies (16 atoms, 32 k-points, bands at 1 k-point): 10 s on 16 vCPUs (Intel Xeon).", "r²SCAN single point with independent-particle optics (16 atoms, 75 k-points, 119 bands, k·p interpolation between the k-points): 53 s on 4 vCPUs (Intel Xeon).", "r²SCAN single point with independent-particle optics (16 atoms, 75 k-points, 1 k-point for the optics, 27 empty bands): 19 s on 4 vCPUs (Intel Xeon).", "Together these used 7.5 vCPU-minutes."]}}